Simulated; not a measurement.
{"formula": "FeRhS4", "space_group": "P2_1/c", "property": "magnetic ground state among collinear orders", "method": {"name": "r²SCAN", "program": "dft", "known_error": "On metals of V to Ni other than oxides and halides in our tests, it told rightly whether a magnet has a net moment or is an antiferromagnet in 82 of 96, made strong magnets' net moments 14% too large on average, and gave moments to 13 of 22 that have no magnetic order. Its competing phases and elements may have used any of our builds. Put on one zero, their energies agreed within 0.13 meV per atom in nine of ten, but about one magnetic run in fifty ended in another state."}, "notes": ["The moments are spins alone, and a site's is that within a sphere whose radius is about 0.4 of its atom's shortest bond.", "The polarisation is averaged over about 0.1 eV.", "Moments that are too large can reverse the polarisation's sign, as they do in iron.", "In our tests r²SCAN made most magnetic metals' net moments too large, a few by over half. A weak moment can be several times too large, and even a large one may not be real.", "Without a U, r²SCAN can turn an insulating sulfide or selenide with moments into a metal, as r²SCAN did GaV₄S₈ in our tests, though most such metals had no gap in HSE06 either."], "caution": "Some of these results are doubtful; see the notes after them.", "values": {"magnetic_order": "ferromagnetic", "kind_of_order_is_decided_in_this_method": true, "net_moment_μB_per_formula_unit": 0.86, "magnetisation_T": 0.12, "site_moments_μB": {"Fe": 0.5, "Rh": 0.28}, "spin_polarisation_at_fermi_level_percent": 72, "list_of_orders": [{"order": "parallel spins", "energy_meV_per_magnetic_atom": 0}, {"order": "spins opposed in half of the Fe–Fe pairs at 3.93 Å and 1/3 at 5.56 Å (0.3 μB on Fe and 0.1 μB on Rh)", "energy_meV_per_magnetic_atom": 15.3}, {"order": "spins opposed in none of the Fe–Fe pairs at 3.93 Å and 1/3 at 5.56 Å (0.3 μB on Fe and no moment on Rh)", "energy_meV_per_magnetic_atom": 16.2}, {"order": "spins opposed in all of the Fe–Fe pairs at 3.93 Å and none at 5.56 Å (0.2 μB on Fe and no moment on Rh)", "energy_meV_per_magnetic_atom": 17.4}]}, "structure": {"cell": {"a": 5.564, "b": 5.561, "c": 5.561, "beta": 90.39}, "sites": [["Fe", "2a", 0, 0, 0], ["Rh", "2d", 0.5, 0, 0.5], ["S", "4e", 0.1039, 0.1208, 0.6214], ["S", "4e", 0.3747, 0.6078, 0.6072]], "relaxed_in": "r²SCAN", "starting_structure": "a calculated one, made by putting other elements into a structure from the Materials Project or the Crystallography Open Database and relaxing it with the learned potential PET-OMat"}, "ground_state": {"method": "r²SCAN", "program": "dft", "energy_above_hull_meV_per_atom": 64}, "notes_on_the_results": {"notes": ["By their coarse meshes of k-points, the list's energies can be several meV off.", "DFT often gives a metal weak moments that the real one lacks, so this one's may not be real.", "This is the lowest state found from 25 collinear starts. The list's distances and energies, per Fe or Rh atom, are from rougher runs with fewer k-points, on the structure relaxed from parallel spins. With the two compared states relaxed and with the full k-points, the best other state (spins opposed in all of the pairs at 3.93 Å and none at 5.56 Å) lies 12.1 meV per Fe or Rh atom higher. The list leaves out further states, from +18.2 up."]}}